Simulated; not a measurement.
{"formula": "Ca2PdP", "space_group": "P2_1/m", "property": "plasma frequency and Fermi velocity", "method": {"name": "r²SCAN", "program": "The DFT code and BoltzTraP2 26.3.1", "known_error": "In our tests on 28 metals, its plasma frequencies missed the measured ones by 13% in the median and were mostly too high, most of all in the magnets Fe and FeSn, at 1.7 and 2.6 times the measured."}, "notes": ["BoltzTraP2 interpolated the bands from 818 irreducible k-points. The sums over the Fermi surface are at 300 K, without spin–orbit coupling. The plasma frequency is Drude's, unscreened. All electrons are taken to have one mean free path λ, which isn't calculated. Correlations that make electrons heavier are left out."], "values": {"plasma_frequency_eV": 2.23, "rms_fermi_velocity_1e5_m_per_s": 2.71, "resistivity_times_mean_free_path_1e-16_ohm_m2": 29.1, "lowest_plasma_frequency_eV": 1.23, "highest_plasma_frequency_eV": 2.78, "resistivity_times_mean_free_path_along_best_axis_1e-16_ohm_m2": 21.2, "resistivity_times_mean_free_path_along_worst_axis_1e-16_ohm_m2": 73.6}, "structure": {"cell": {"a": 5.613, "b": 4.326, "c": 7.962, "beta": 108.41}, "sites": [["Ca", "2e", 0.2083, 0.25, 0.4215], ["Ca", "2e", 0.7111, 0.25, 0.9345], ["Pd", "2e", 0.1707, 0.25, 0.7765], ["P", "2e", 0.6561, 0.25, 0.2917]], "relaxed_in": "r²SCAN", "starting_structure": "a calculated one from the Alexandria database"}, "ground_state": {"method": "r²SCAN", "program": "dft", "energy_above_hull_meV_per_atom": 120, "magnetic_order": "none"}, "notes_on_the_results": {"notes": ["The plasma frequency is 2.78 eV along b, 2.40 at 21° from a and 1.23 along [101], with a root mean square of 2.23. On their own k-mesh, these sums have 0.60 states per eV and atom at the Fermi level.", "The resistivity times λ is 21.2 × 10⁻¹⁶ Ω m² along b, 23.6 at 20° from [10−1] and 73.6 along [101], with a harmonic mean of 29.1."]}, "run_times": {"this_property": ["r²SCAN single point with band energies, 5 runs (8 atoms, 240 k-points): from 4 s (bands at 112 k-points) to 19 s (bands at 320 k-points) on 16 vCPUs, summing to 56 s.", "BoltzTraP2, band interpolation and Boltzmann transport, 3 runs (8 atoms, 4 bands): from 2 s (112 irreducible k-points) to 4 s (818 irreducible k-points) on 4 vCPUs (AMD EPYC), summing to 9 s.", "Together these used 16 vCPU-minutes."]}}